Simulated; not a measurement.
{"formula": "SrMnAgP", "space_group": "P4/nmm", "property": "optical response and colour of a metal", "method": {"name": "r²SCAN", "program": "dft", "known_error": "In our tests on 21 metals, its reflectance near 633 nm missed the measured one by 4 percentage points in the median, but by 19 to 28 in copper, TiN and AuAl₂, and in an earlier test by 38 in VN."}, "notes": ["The spectrum is that of independent particles, without local fields or spin–orbit coupling. The free electrons' damping isn't calculated, but taken as 0.1 eV. The transitions between bands are smeared by 0.1 eV, and their lifetimes, which would smooth peaks and dips, are left out.", "A reflectance is a flat surface's at normal incidence, and the colour is that of its mirror reflection in daylight. They and ε are means over polarisations. The film is free-standing and has that mean ε, and the sunlight is AM1.5G. The sphere is far smaller than the wavelength, and a value for a range is a mean over photon energy.", "r²SCAN puts the filled d bands of Ag too high, so any transitions from them begin too low, in a true metal by some tenths of an eV. These are the figures of the magnetic order that is given, and can change much with that order. The plasma energy and colour can be far off if the moments are false.", "The lowest plasmon is taken as the first energy at which ε₁ rises through zero with an ε₂ under 2, or under 5 if that zero is sharp. The strongest peak of energy loss can lie far higher. Over 8 eV ε₁ often grazes zero, so the plasmon can be many eV wide, and another zero could have counted. Its energy hasn't been tested against measurement.", "The remaining notes are on the crystal's structure and ground state.", "r²SCAN can give a metal moments that are too large, or that the real one lacks, and can choose the wrong order."], "values": {"unscreened_plasma_energy_of_free_electrons_eV": 1.9, "least_unscreened_plasma_energy_over_polarisations_eV": 1.32, "polarisation_of_plasmon_and_onset": "across c", "lowest_plasmon_eV": 12.15, "interband_onset_eV": null, "reflectance_percent": {"450 nm": 35, "550 nm": 33, "633 nm": 34, "650 nm": 35}, "permittivity_at_633_nm": {"ε1": 2.2, "ε2": 7.5}, "interband_ε2": {"0.5 eV": 78, "0.75 eV": 23, "1 eV": 19, "1.25 eV": 12, "1.5 eV": 8.6, "2 eV": 7.6, "3 eV": 7.2, "5 eV": 5.5}, "colour_CIELAB": {"L*": 65, "a*": 2, "b*": -2, "C*": 3}, "sunlight_absorbed_by_an_opaque_piece_percent": 55, "daylight_through_a_10_nm_film_percent": 49, "width_of_hyperbolic_range_eV": 0.0, "absorption_of_a_small_sphere_in_water_um2_per_um3": {"400 to 700 nm": 22, "700 to 1350 nm": 11}, "mean_interband_ε2_from_800_to_2500_nm": 21}, "structure": {"origin_choice": 2, "cell": {"a": 3.939, "c": 11.375}, "sites": [["Sr", "2c", 0.25, 0.25, 0.2609], ["Mn", "2a", 0.75, 0.25, 0], ["Ag", "2b", 0.75, 0.25, 0.5], ["P", "2c", 0.25, 0.25, 0.8747]], "relaxed_in": "r²SCAN", "starting_structure": "a calculated one from the Alexandria database"}, "ground_state": {"method": "r²SCAN", "program": "dft", "energy_above_hull_meV_per_atom": 67, "magnetic_order": "antiferromagnetic"}, "notes_on_the_results": {"notes": ["The free electrons' plasma energy is 1.90 eV (2.1 across c and 1.3 along c). The plasmon is given for light polarised across c, where the crystal conducts best. That polarisation's ε₁ first rises through zero at 0.15 eV, but with an ε₂ of 197 that is too damped to count as a plasmon. The lowest zero that is sharp, or has little loss, is the plasmon at 12.15 eV.", "Up to 8 eV, the mean ε₂ of the transitions between bands has a local peak of 6.4 at 5.4 eV. For light polarised across c, the ε₂ of the transitions between bands is already over 1 at 0.3 eV, the lowest energy that is looked at, so no onset is given. A clear window, in which it stays under 1 just above the plasmon, is looked for only where the plasmon lies under 5 eV.", "At 633 nm, depending on the polarisation, it reflects 38% across c and 28% along c, a contrast of 10 points.", "Between 0.5 and 5 eV, a small sphere of it in water absorbs with its most prominent peak at 3.84 eV, where its cross-section for each volume is 47 μm² per μm³ and ε is 0.20 + 5.2i for the polarisation that absorbs most. The sphere's plasmon needs ε₁ near −3.5 and a small ε₂.", "From 1.17 eV to 1.91 eV, ε₁ is negative for one polarisation and positive for another, and that is the widest of several such stretches. But to count as hyperbolic it has to be larger in size than ε₂ in both, and no such range is 0.05 eV wide. Within that stretch it comes nearest at 1.36 eV, where ε is −8.3 + 13i across c and 4.9 + 6.7i along c."]}, "run_times": {"this_property": ["r²SCAN single point with independent-particle optics (8 atoms, 648 k-points, 324-point k-mesh for the optics, 121 bands, k·p interpolation between the k-points, spin-polarised): 62 s on 16 vCPUs (AMD EPYC)."]}}